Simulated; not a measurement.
{"formula": "FeNb2O6", "space_group": "Pbcn", "property": "magnetic ordering temperature, exchange couplings and magnons", "method": {"name": "r²SCAN+U (U = 2.5 eV on Fe) fit to collinear orders' energies, with a classical Monte Carlo", "program": "The DFT code and UppASD 6.0.2", "known_error": "On oxides and fluorides with a U it was mostly too low, and came within a quarter of the measured ordering temperature for 7 of 9 in our first test but only 1 of 11 in a second, where it gave 0.1 to 2 times the measured one, and it was far too high for a ferromagnetic iodide."}, "notes": ["These values belong to the calculated collinear order, which may well not be the real one, and another order would have others.", "The couplings are from the energies of collinear orders, with the relaxed crystal held. 13 runs were made, in cells of up to 72 atoms. The k-meshes have 12 to 24 points.", "The model leaves out anisotropy, which can hold a collinear order against a small gain.", "The Curie–Weiss temperature is much rougher than an ordering temperature, and can have the wrong sign where couplings compete.", "A coupling's neighbours are the number of such pairs that an atom of its first site has, on average.", "With the same couplings, quantum spins S would have mean-field and Curie–Weiss temperatures (S + 1)/S times as large as these classical ones.", "With a U the couplings and magnons may still be too strong. Classical spins order too low, which can hide that in the temperature.", "The remaining notes are on the crystal's structure and ground state.", "In our tests on oxides, the gap in r²SCAN with a U missed measured ones by 0.5 eV on average, and was about as often too wide as too narrow.", "r²SCAN+U can choose the wrong magnetic order, or give one to a crystal that really has none."], "caution": "Some of these results are doubtful; see the notes after them.", "structure": {"cell": {"a": 14.284, "b": 5.765, "c": 5.051}, "sites": [["Fe", "4c", 0, 0.168, 0.25], ["Nb", "8d", 0.1607, 0.3171, 0.7453], ["O", "8d", 0.0807, 0.1155, 0.8985], ["O", "8d", 0.0966, 0.3987, 0.4234], ["O", "8d", 0.2444, 0.3736, 0.0724]], "relaxed_in": "r²SCAN+U (U = 2.5 eV on Fe)", "starting_structure": "a measured one from the Crystallography Open Database"}, "values": {"neel_temperature_K": null, "mean_field_temperature_K": null, "curie_weiss_temperature_K": 3.2, "model_keeps_the_order": false, "magnon_bandwidth_meV": null, "mean_spins_with_what_they_induce_μB": {"Fe": 4.0}, "chief_couplings": [{"pair": "Fe–Fe", "distance_Å": 3.18, "neighbours": 2, "J_meV": 0.7}, {"pair": "Fe–Fe", "distance_Å": 4.59, "neighbours": 2, "J_meV": -0.06}, {"pair": "Fe–Fe", "distance_Å": 5.05, "neighbours": 2, "J_meV": -0.23}]}, "ground_state": {"method": "r²SCAN+U", "program": "dft", "energy_above_hull_meV_per_atom": 0, "magnetic_order": "antiferromagnetic", "kind_of_order_is_decided_in_this_method": false}, "notes_on_the_results": {"notes": ["They are fitted to E = −Σ J e·e over pairs of unit vectors, so a positive J favours parallel spins. There are 5 couplings, out to 7.6 Å, which take in those of longer bonds. Of the couplings, 2 are too small to tell from none, and taken as none. The fit misses the energies by 0.06 meV per spin, where those energies span 1.5 meV per spin. So large a misfit could hide weak couplings that matter, so the results are rough.", "All of one atom's couplings add up to: Fe +0.82 meV.", "Cooled in UppASD, the model ends in a spiral or canted state, 0.14 meV per spin below this order. That gain is 25.3% of the cooled state's energy. In that state the Fe–Fe pairs at 4.59 Å that are parallel in this order have a mean cosine of −0.84, and the Fe–Fe pairs at 5.05 Å that are parallel in this order have a mean cosine of +0.42.", "In a classical Monte Carlo (UppASD) the cooled state orders at 0.49 K, against 4.2 K in mean field. Since that state isn't the collinear order that was calculated, neither of its temperatures is given as a value. In one direction its order has next to no stiffness, since its layers or chains are hardly coupled or since couplings cancel, and a lone layer or chain of such spins never quite orders. So the Monte Carlo's figure is only an estimate: the temperature at which the order spreads across the finite sample that was simulated, or across one of its layers. Whether and where the real crystal orders would depend on its anisotropy and on quantum fluctuations, which are left out.", "The remaining notes are on the crystal's structure and ground state.", "The magnetic order is undecided, since the lowest states are too close to rank with confidence.", "The gap depends on the order: in r²SCAN+U and on the same k-points, another state, with a net moment of 4.0 μB per formula unit, has a gap that is 0.11 eV narrower."]}, "run_times": {"this_property": ["r²SCAN+U single point, 10 runs (spin-polarised): from 12 s (36 atoms, 24 k-points) to 8.2 min (72 atoms, 18 k-points) on 16 vCPUs, summing to 14 min.", "r²SCAN+U single point, 3 runs (36 atoms, 24 k-points, spin-polarised): 37 to 82 s each on 4 vCPUs (AMD EPYC), summing to 3.2 min.", "UppASD, classical Heisenberg Monte Carlo temperature scan with the model's ground state (4 spins and 12 couplings per cell, supercells of some thousands of spins): 32 s on 16 vCPUs (AMD EPYC).", "Together these used 4.2 vCPU-hours."]}}